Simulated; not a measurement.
{"formula": "MgAs2O4", "space_group": "P4_2/mbc", "property": "relaxed structure and formation energy", "method": {"name": "r²SCAN", "program": "dft", "known_error": "On oxides and halides in our tests, it missed measured formation enthalpies by 0.07 eV per atom and volumes by 1% on average. Its competing phases and elements may have used one too. Put on one zero, their energies agreed within 0.13 meV per atom in nine of ten, but about one magnetic run in fifty ended in another state."}, "notes": ["A learned potential took the relaxation's first steps, and DFT finished it. No distortion of lower symmetry was looked for, except any that an order of spins or orbitals brings, so the crystal may be unstable against one.", "The hull is built from a list of measured and predicted phases of these elements, in the same method. Most of those were relaxed by a learned potential and then loosely by DFT, which in a few left the potential's cell as it was.", "A label such as O1 counts that element's sites, in the structure's order.", "The formation energy is relative to hcp Mg, black As (not its usual form) and O₂ molecules.", "The gap in r²SCAN is typically 20 to 30% too narrow, by our tests."], "caution": "Some of these results are doubtful; see the notes after them.", "structure": {"cell": {"a": 8.304, "c": 5.684}, "sites": [["Mg", "4d", 0, 0.5, 0.25], ["As", "8h", 0.1709, 0.187, 0], ["O", "8g", 0.1838, 0.6838, 0.25], ["O", "8h", 0.1313, 0.3907, 0]], "relaxed_in": "r²SCAN", "before_relaxation": {"source": "a calculated one from the Alexandria database", "space_group": "P4_2/mbc", "cell": {"a": 8.43, "c": 5.821}, "sites": [["Mg", "4d", 0, 0.5, 0.25], ["As", "8h", 0.1716, 0.188, 0], ["O", "8g", 0.184, 0.684, 0.25], ["O", "8h", 0.1301, 0.392, 0]]}}, "values": {"formation_energy_eV_per_atom": -1.825, "energy_above_hull_meV_per_atom": 0, "cohesive_energy_eV_per_atom": 4.51, "band_gap_eV": 3.36, "gap_is_direct": true, "least_direct_gap_eV": 3.36, "density_g_per_cm3": 4.04, "volume_Å3_per_atom": 14.0, "magnetic_order": "none", "dimensions_of_bonding": 3, "is_polar": false, "nearest_neighbours_Å": {"As–O": 1.72, "Mg–O": 2.01}, "neighbours": {"Mg": "6 O (4 at 2.01 and 2 at 2.16 Å) [MgO₆ octahedron, angles 86 to 94°]", "As": "3 O (1 at 1.72 and 2 at 1.86 Å) [AsO₃ trigonal pyramid]", "O1": "2 As at 1.86 Å (124° apart) and 1 Mg at 2.16 Å", "O2": "1 As at 1.72 Å and 2 Mg at 2.01 Å"}, "shortest_distances_of_other_pairs_Å": {"Mg–Mg": 2.84}, "lowest_mixture_of_other_formulas": [{"formula": "Mg2As2O5", "space_group": "P-1", "share_of_atoms": 0.643, "formation_energy_eV_per_atom": -2.091, "structure_is_by_analogy": true}, {"formula": "As2O3", "space_group": "P2_1/c", "share_of_atoms": 0.357, "formation_energy_eV_per_atom": -1.265, "structure_is_from": "the Materials Project"}], "energy_above_that_mixture_meV_per_atom": -29}, "notes_on_the_results": {"notes": ["Through its 6 O, Mg shares edges with 2 Mg, and corners with 8 As. Through its 3 O, As shares corners with 4 Mg and 2 As (As–O–As 124°).", "Learned potentials relaxed some other structures of this formula and put them higher, and DFT didn't calculate them, so one may still be lower. The nearest is in space group P2_1/c, and is estimated to lie about 45 meV per atom higher.", "The relaxed crystal is itself among the listed phases, one built by analogy with a form of MgSb₂O₄.", "No moments survive from a start with parallel spins.", "The band gap is direct, at Γ."]}, "run_times": {"relaxation_and_ground_state": ["The learned potential PET-MAD, first guess at the structure, which DFT may not use (28 atoms): 24 s on 4 vCPUs (AMD EPYC).", "r²SCAN single point (28 atoms, 24 k-points, spin-polarised): 29 s on 4 vCPUs (AMD EPYC).", "r²SCAN single point (28 atoms, 175 k-points): 14 s on 16 vCPUs (AMD EPYC).", "r²SCAN relaxation (28 atoms, 24 k-points, 6 steps): 30 s on 4 vCPUs (AMD EPYC).", "r²SCAN single point with band energies (28 atoms, 24 k-points, bands at 24 k-points): 8 s on 16 vCPUs (AMD EPYC).", "r²SCAN single point with band energies (28 atoms, 24 k-points, bands at 3 k-points): 16 s on 4 vCPUs (AMD EPYC).", "Together these used 12 vCPU-minutes."]}}